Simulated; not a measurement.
{"formula": "Sc3Hf4Zr", "space_group": "Pmm2", "property": "plasma frequency and Fermi velocity", "method": {"name": "r²SCAN", "program": "The DFT code and BoltzTraP2 26.3.1", "known_error": "In our tests on 28 metals, its plasma frequencies missed the measured ones by 13% in the median and were mostly too high, most of all in the magnets Fe and FeSn, at 1.7 and 2.6 times the measured."}, "notes": ["BoltzTraP2 interpolated the bands from 519 irreducible k-points. The sums over the Fermi surface are at 300 K, without spin–orbit coupling. The plasma frequency is Drude's, unscreened. All electrons are taken to have one mean free path λ, which isn't calculated. Correlations that make electrons heavier are left out."], "values": {"plasma_frequency_eV": 3.04, "rms_fermi_velocity_1e5_m_per_s": 3.09, "resistivity_times_mean_free_path_1e-16_ohm_m2": 17.4, "lowest_plasma_frequency_eV": 2.41, "highest_plasma_frequency_eV": 3.89, "resistivity_times_mean_free_path_along_best_axis_1e-16_ohm_m2": 11.3, "resistivity_times_mean_free_path_along_worst_axis_1e-16_ohm_m2": 26.1}, "structure": {"cell": {"a": 3.155, "b": 4.91, "c": 11.766}, "sites": [["Sc", "1a", 0, 0, 0], ["Sc", "1b", 0, 0.5, 0.1259], ["Sc", "1c", 0.5, 0, 0.5011], ["Hf", "1a", 0, 0, 0.7447], ["Hf", "1b", 0, 0.5, 0.3809], ["Hf", "1c", 0.5, 0, 0.2445], ["Hf", "1d", 0.5, 0.5, 0.8767], ["Zr", "1d", 0.5, 0.5, 0.6267]], "relaxed_in": "r²SCAN", "starting_structure": "a calculated one from the Alexandria database"}, "ground_state": {"method": "r²SCAN", "program": "dft", "energy_above_hull_meV_per_atom": 55, "magnetic_order": "none"}, "notes_on_the_results": {"notes": ["The plasma frequency is 3.89 eV along a, 2.60 along b and 2.41 along c, with a root mean square of 3.04. On their own k-mesh, these sums have 0.84 states per eV and atom at the Fermi level.", "The resistivity times λ is 11.3 × 10⁻¹⁶ Ω m² along a, 22.1 along b and 26.1 along c, with a harmonic mean of 17.4."]}, "run_times": {"this_property": ["r²SCAN single point with band energies (8 atoms, 264 k-points, bands at 84 k-points): 33 s on 4 vCPUs (AMD EPYC).", "r²SCAN single point with band energies, 4 runs (8 atoms, 264 k-points): from 16 s (bands at 519 k-points) to 30 s (bands at 320 k-points) on 16 vCPUs (AMD EPYC), summing to 94 s.", "BoltzTraP2, band interpolation and Boltzmann transport, 3 runs (8 atoms, 10 bands): from 3 s (84 irreducible k-points) to 5 s (519 irreducible k-points) on 4 vCPUs (Intel Xeon), summing to 11 s.", "Together these used 28 vCPU-minutes."]}}